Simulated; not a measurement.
{"formula": "K5LaO4", "space_group": "Immm", "property": "band gap", "method": {"name": "HSE06, without phonons or spin–orbit coupling, but for the values that name the coupling", "program": "dft", "known_error": "In our tests on 150 semiconductors to which it gave 1 to 4 eV, HSE06 missed the measured gap by 0.3 eV on average, and was up to about 1 eV too narrow in ionic ones."}, "notes": ["HSE06's band edges were sought on its k-mesh, at points where the ground state's bands lie at or near their edges, and where its own levels pointed to a narrower gap. So a place that symmetry doesn't fix is usually taken from those bands, and is only rough.", "Coordinates of k are in the reciprocal axes of the conventional cell."], "caution": "The crystal's structure or ground state is in some doubt; see the notes after the results.", "values": {"band_gap_eV": 2.88, "gap_type": "indirect", "valence_top_at": "near k = (0.33, 0, 1)", "conduction_bottom_at": "Γ", "least_direct_gap_eV": 3.08, "least_direct_gap_at": "Γ", "band_gap_with_spin_orbit_eV": 2.87}, "structure": {"cell": {"a": 3.87, "b": 7.171, "c": 15.177}, "sites": [["K", "2a", 0, 0, 0], ["K", "8l", 0, 0.237, 0.3308], ["La", "2d", 0.5, 0, 0.5], ["O", "4h", 0, 0.2239, 0.5], ["O", "4j", 0.5, 0, 0.3336]], "relaxed_in": "r²SCAN", "starting_structure": "a calculated one from the Alexandria database"}, "ground_state": {"method": "r²SCAN", "program": "dft", "energy_above_hull_meV_per_atom": 64, "band_gap_eV": 2.04, "magnetic_order": "none"}, "notes_on_the_results": {"notes": ["The gap with spin–orbit coupling is HSE06's, less the 0.01 eV that the coupling takes from the gap in r²SCAN on this structure.", "The remaining notes are on the crystal's structure and ground state.", "The crystal's relaxation moved far from the starting structure.", "The crystal's relaxation began in space group C2/m with 10 atoms in the primitive cell, and ended within 0.03 Å of the higher symmetry of space group Immm."]}, "run_times": {"this_property": ["HSE06 single point with band energies (10 atoms, 48 k-points, bands at 3 k-points): 8 s on 16 vCPUs (AMD EPYC).", "r²SCAN+SOC single point with band energies (10 atoms, 48 k-points, with a search for the band edges over many further k-points): 7 s on 16 vCPUs (AMD EPYC).", "Together these used 4.0 vCPU-minutes.", "Of these, the runs added for a study of the band edges with spin–orbit coupling (methods run: r²SCAN+SOC) used 1.9 vCPU-minutes.", "A calculation may also rest on runs that weren't added for it."]}}